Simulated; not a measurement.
{"formula": "YSbSe3", "space_group": "P2_1/m", "property": "point defect", "of": {"defect": "Se vacancy", "site": ["Se", "2e", 0.4211, 0.25, 0.3424]}, "method": {"name": "DD-RSH-CAM supercell at one k-point, with the atoms held where r²SCAN+rVV10 left them after a search in PBEsol, and corrected for its size", "program": "VASP 6.6.1, with our DFT code for the band gap and the permittivities, and pydefect 0.10.1 for the correction", "known_error": "Seven anion vacancies' levels were 0.2 eV from measured ones on average."}, "notes": ["Charges from +2 to −2 were calculated, in a supercell of 50 atoms whose images lie 10.9 Å apart. There, at one mean-value k-point, away from Γ, VASP relaxed 15 defect structures with PBEsol, and then, with r²SCAN+rVV10, the best at each charge that the defect held. A relaxation stops, often at its first step in the second functional, once it is predicted to gain under 4 meV more in the first or 8 meV in the second, and that gain is counted. One that runs out of steps may have up to 50 meV left. The size correction (after Kumagai and Oba) uses a static permittivity of 8 to 28 by axis. Of three sites it is on the one that is lowest at a charge of +2, by 0.47 and 0.74 eV in PBEsol. Its other charges were started only there, and on another site its levels may differ.", "The remaining notes are on the crystal's structure and ground state.", "Without spin–orbit coupling, a narrow gap in r²SCAN+rVV10 of a compound of Sb, Te, Hg or Tl can be too wide as well as too narrow."], "caution": "Some of these results are doubtful; see the notes after them.", "values": {"host_band_gap_eV": 1.46, "stable_charges": [2, 0, -1], "further_charges_may_be_stable": true, "transition_levels": [{"charges": "+2/0", "above_valence_band_eV": 0.88, "below_conduction_band_eV": 0.58}, {"charges": "0/-1", "above_valence_band_eV": 1.16, "below_conduction_band_eV": 0.29}]}, "structure": {"cell": {"a": 7.237, "b": 4.044, "c": 9.69, "beta": 90.37}, "sites": [["Y", "2e", 0.0745, 0.25, 0.1839], ["Sb", "2e", 0.4128, 0.25, 0.7979], ["Se", "2e", 0.1, 0.25, 0.6569], ["Se", "2e", 0.4211, 0.25, 0.3424], ["Se", "2e", 0.7718, 0.25, 0.9921]], "relaxed_in": "r²SCAN+rVV10", "starting_structure": "a calculated one from the Alexandria database"}, "ground_state": {"method": "r²SCAN+rVV10", "program": "our DFT code", "energy_above_hull_meV_per_atom": 30, "magnetic_order": "none"}, "notes_on_the_results": {"notes": ["VASP then ran DD-RSH-CAM on five of the defect's structures and on the perfect cell, with the atoms held. Those are the states that were stable in r²SCAN or might become so, and the hybrid hasn't tested any other charge. The valence-band top is the perfect cell's highest level, moved by r²SCAN's step from its k-point to the true top, and the gap of 1.5 eV is DD-RSH-CAM's by our DFT code. These values leave out spin–orbit coupling, which narrows the ground state's gap by 0.05 eV. DD-RSH-CAM's share of exact exchange falls from 100% at short range to 12% at long range, which is the inverse of the crystal's electronic permittivity, and is half way between at 0.4 Å.", "A carrier is widely spread in the hybrid. In so small a cell its exchange with itself and the size correction then make its level too deep, so that isn't settled.", "A charge of −2 isn't counted, since its last carriers are probably the band's own, which only so small a cell holds near the defect.", "As the Fermi level rises through the gap, the defect's charge seems to go from +2 to 0, then −1, then −2. (+2/0) lies 0.88 eV above the valence-band top and 0.58 eV below the conduction-band bottom. It takes more than one electron at once, but there the charge +1 lies 0.03 eV higher, so near that a negative U isn't shown. (0/−1) lies 1.16 eV above the valence-band top and 0.29 eV below the conduction-band bottom. (−1/−2) isn't settled, and came out 1.43 eV above the valence-band top and 0.02 eV below the conduction-band bottom.", "Counting from the valence-band top, the study from r²SCAN+rVV10's energies, in HSE06's gap of 1.3 eV, has (+2/+1) at 0.53 eV; (+1/0) at 0.53 eV; (0/−1) at 1.03 eV. That puts (+2/+1) 0.81 eV, (+1/0) 0.80 eV and (0/−1) 0.30 eV below HSE06's conduction-band bottom.", "At a charge of +2, its 2 nearest Sb (at first 2.72 Å away) move about 0.3 Å outwards, and its nearest Y (at first 2.93 Å away) moves about 0.2 Å outwards. At a charge of 0, its 2 nearest Sb (at first 2.72 Å away) move about 0.2 Å inwards, and its nearest Y (at first 2.93 Å away) moves about 0.15 Å outwards. At a charge of −1, with one unpaired electron and 61% of the atoms' spin on two Sb, its 2 nearest Sb (at first 2.72 Å away) move about 0.25 Å inwards, and its nearest Y (at first 2.93 Å away) moves by under 0.05 Å on average. At a charge of −2, its 2 nearest Sb (at first 2.72 Å away) move about 0.3 Å inwards, and its nearest Y (at first 2.93 Å away) moves about 0.2 Å inwards.", "At a charge of +1, DD-RSH-CAM leaves a force of 0.8 eV/Å, net of any in the perfect cell, on an atom of a localised state that misses being stable by 0.03 eV, so that state might gain up to some tenths of an eV by relaxing. At a charge of −2 a carrier has a wide orbital, which in so small a cell gains up to 0.19 eV too much by exchange with itself, so it may be bound that much less.", "That near the conduction-band bottom, and at so high a charge, (−1/−2) may not lie in the gap at all, given the error of the correction for the cell's size.", "The study in r²SCAN has these doubts, which the hybrid hasn't tested. With the Fermi level at the conduction-band bottom, Sb on Se's site and a distant vacancy of Sb together cost 1.8 eV less, so there this vacancy may turn into such a pair."]}, "run_times": {"this_property": ["Our DFT code, r²SCAN DFPT permittivity and Born charges with their ground state (10 atoms, 96 k-points, further k-points of its own for the field's response): 2.0 min on 4 vCPUs (Intel Xeon 6975P-C).", "Our DFT code, RPA@r²SCAN dielectric matrix at one q-point with its ground state (10 atoms, 2 k-points, 1,183 empty bands, 150 eV screening cutoff): 18 s on 16 vCPUs (AMD EPYC).", "Our DFT code, DD-RSH-CAM single point (10 atoms, 72 k-points): 4.8 min on 16 vCPUs (AMD EPYC).", "Our DFT code, DD-RSH-CAM's screened stand-in single point with band energies (10 atoms, 72 k-points, bands at 3 k-points): 5.9 min on 16 vCPUs (Intel Xeon).", "Our DFT code, r²SCAN single point, 2 runs (10 atoms): 13 s (36 k-points) and 20 s (140 k-points) on 4 vCPUs (AMD EPYC).", "Our DFT code, r²SCAN single point with band energies (10 atoms, 36 k-points, bands at 86 k-points): 12 s on 16 vCPUs (AMD EPYC).", "Our DFT code, r²SCAN single point with band energies, 2 runs (10 atoms, 36 k-points): 12 s (bands at 22 k-points) and 22 s (bands at 29 k-points) on 4 vCPUs (AMD EPYC).", "Our DFT code, HSE06 single point with band energies (10 atoms, 72 k-points, bands at 3 k-points): 4.0 min on 16 vCPUs (Intel Xeon).", "Our DFT code, r²SCAN single point with band energies (10 atoms, 72 k-points, bands at 4 k-points): 11 s on 4 vCPUs (Intel Xeon 6975P-C).", "Our DFT code, r²SCAN DFPT Γ-point phonons, permittivity and Born charges with their ground state (10 atoms, 96 k-points, further k-points of its own for the field's response): 68 s on 16 vCPUs (AMD EPYC).", "pydefect, finite-size charge corrections, 20 runs: 2 to 3 s each on 4 vCPUs, summing to 47 s.", "Its runs, timed or not, include those on the perfect crystal, and the semilocal search for the defect's structures."]}}